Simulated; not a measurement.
{"formula": "Ca5(PO4)3Cl", "space_group": "P6_3/m", "property": "dielectric response", "method": {"name": "r²SCAN perturbation theory, at 0 K", "program": "dft", "known_error": "In our tests against measurements, in r²SCAN, electronic permittivities of main-group and closed-shell compounds were typically 4% too high (65 crystals), and static ones under 20 were 4% off (85, mostly measured at room temperature)."}, "notes": ["The indices and the reflectance, at normal incidence, hold well below the gap and above the vibrations, and the polarisability is by Clausius and Mossotti's relation. A single permittivity is a mean over directions, and the single index and the reflectance follow from the mean electronic permittivity. The principal indices are listed lowest first, and the birefringence is their spread.", "Tensors have x along a and y in the plane of a and b, and a Born tensor is that of the atom at its site's listed position, with a row for each direction of the field. An element's sites are numbered in the structure's order.", "The listed frequencies are harmonic, at Γ and transverse, with each degenerate set given once. Stability away from Γ wasn't calculated.", "The remaining notes are on the crystal's structure and ground state.", "The gap in r²SCAN is typically 20 to 30% too narrow, by our tests."], "caution": "Some of these results are doubtful; see the notes after them.", "structure": {"cell": {"a": 9.709, "c": 6.674}, "sites": [["Ca", "4f", "1/3", "2/3", 0.0046], ["Ca", "6h", 0.2627, 0.0167, 0.25], ["P", "6h", 0.4121, 0.3792, 0.25], ["O", "6h", 0.1458, 0.6472, 0.25], ["O", "6h", 0.5344, 0.131, 0.25], ["O", "12i", 0.0855, 0.3554, 0.5644], ["Cl", "2b", 0, 0, 0]], "relaxed_in": "r²SCAN", "starting_structure": "a calculated one from the Materials Project"}, "values": {"static_permittivity": 11.5, "electronic_permittivity": 2.88, "ionic_permittivity": 8.62, "refractive_index": 1.7, "principal_refractive_indices": [1.695, 1.695, 1.702], "birefringence": 0.007, "reflectance_below_the_gap": 0.067, "electronic_polarisability_Å3_per_formula_unit": 25.1, "static_permittivity_tensor": [[11.1, 0, 0], [0, 11.1, 0], [0, 0, 12.2]], "electronic_permittivity_tensor": [[2.87, 0, 0], [0, 2.87, 0], [0, 0, 2.9]], "born_charges_e": [{"site": "Ca1", "mean": 2.46, "tensor": [[2.44, -0.06, 0], [0.06, 2.44, 0], [0, 0, 2.49]]}, {"site": "Ca2", "mean": 2.5, "tensor": [[2.52, 0.03, 0], [0.01, 2.36, 0], [0, 0, 2.62]]}, {"site": "P", "mean": 3.35, "tensor": [[3.43, -0.11, 0], [-0.23, 3.39, 0], [0, 0, 3.25]]}, {"site": "O1", "mean": -1.78, "tensor": [[-2.58, -0.4, 0], [-0.42, -1.34, 0], [0, 0, -1.43]]}, {"site": "O2", "mean": -1.79, "tensor": [[-2.25, 0.39, 0], [0.4, -1.8, 0], [0, 0, -1.33]]}, {"site": "O3", "mean": -1.76, "tensor": [[-1.61, 0.16, 0.25], [0.2, -1.51, -0.38], [0.27, -0.34, -2.15]]}, {"site": "Cl", "mean": -1.21, "tensor": [[-1.12, 0.03, 0], [-0.03, -1.12, 0], [0, 0, -1.38]]}], "infrared_active_frequencies_cm-1": [22, 95, 148, 152, 180, 197, 225, 236, 269, 277, 295, 461, 468, 549, 556, 598, 956, 1017, 1026, 1081], "permittivity_that_each_adds": [1.54, 1.25, 0.22, 1.7, 0.15, 0.15, 1.46, 0.11, 0.84, 0.1, 0.39, 0.0, 0.02, 0.1, 0.04, 0.09, 0.0, 0.15, 0.25, 0.05], "other_optical_frequencies_cm-1": [79, 87, 95, 117, 118, 121, 130, 137, 139, 160, 162, 164, 165, 172, 193, 201, 201, 210, 212, 216, 224, 230, 233, 237, 246, 255, 257, 257, 271, 281, 282, 284, 289, 312, 328, 416, 418, 432, 439, 449, 480, 550, 559, 563, 572, 584, 598, 608, 612, 616, 952, 953, 958, 1004, 1020, 1023, 1028, 1029, 1050, 1066, 1091, 1149], "highest_polar_longitudinal_frequency_cm-1": 1129}, "measured": ["Measured: refractive index 1.6675 (chlorapatite, hexagonal, at 589 nm, along c, synthetic).", "Measured: refractive index 1.667 (chlorapatite, hexagonal, at 589 nm, in the basal plane).", "Measured on Ca5(PO4)3Cl (chlorapatite): size of the birefringence 0.001.", "Measured on Ca5(PO4)3Cl (chlorapatite): size of the birefringence 0.0009 (at 589 nm, synthetic)."], "ground_state": {"method": "r²SCAN", "program": "dft", "energy_above_hull_meV_per_atom": 0, "magnetic_order": "none"}, "notes_on_the_results": {"notes": ["Of the 8.62 that the ions add to the mean permittivity, 1.70 comes from the vibration at 152 cm⁻¹ (kinetic energy 48% Ca and 41% O), 1.54 from that at 22 cm⁻¹ (84% Cl and 13% O) and 1.46 from that at 225 cm⁻¹ (57% Ca and 33% O). The polar vibrations' mean frequency, weighted by what each adds and taken over inverse squares, is 49 cm⁻¹.", "The lowest optical vibration's kinetic energy is 84% Cl and 13% O, and the highest one's 56% O and 44% P.", "The lowest vibration at Γ, at 22 cm⁻¹, is too near zero to tell whether the crystal would distort.", "The structure's symmetry forbids piezoelectricity."]}, "run_times": {"this_property": ["r²SCAN DFPT Γ-point phonons, permittivity and Born charges with their ground state (42 atoms, 36 k-points, further k-points of its own for the field's response): 2.0 min on 16 vCPUs (AMD EPYC)."]}}